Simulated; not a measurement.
{"formula": "CaFe2(P2O7)2", "space_group": "P-1", "property": "Bader charges", "method": {"name": "r²SCAN+U (U = 2.5 eV on Fe), with Bader's analysis of the density", "program": "our DFT code", "known_error": "In our tests on over 100 crystals, our DFT code's and VASP's mean charges of an element differed by 0.01 e in the median, and by about 0.3 e at most, in perchlorates, where our DFT code's match a calculation with all the electrons."}, "notes": ["Sites are numbered by element in the order of the structure's list, and are given only where an element's atoms differ by 0.05 e or more.", "A Bader charge is not an oxidation state: in a salt it's usually smaller, and in an alloy it also counts how the atoms share the space.", "Our own script averages the atoms' charges, and gives any maximum of the density on a bond between two like atoms of a non-metal or metalloid to those atoms.", "The remaining notes are on the crystal's structure and ground state.", "In our tests on oxides, the gap in r²SCAN with a U missed measured ones by 0.5 eV on average, and was about as often too wide as too narrow.", "r²SCAN+U can choose the wrong magnetic order, or give one to a crystal that really has none."], "structure": {"cell": {"a": 4.794, "b": 7.06, "c": 7.817, "alpha": 89.41, "beta": 88.05, "gamma": 72.41}, "sites": [["Ca", "1a", 0, 0, 0], ["Fe", "1b", 0, 0, 0.5], ["Fe", "1e", 0.5, 0.5, 0], ["P", "2i", 0.0408, 0.3802, 0.2452], ["P", "2i", 0.3852, 0.2189, 0.7112], ["O", "2i", 0.0912, 0.2039, 0.3612], ["O", "2i", 0.1014, 0.6604, 0.9191], ["O", "2i", 0.1842, 0.0863, 0.7224], ["O", "2i", 0.1885, 0.438, 0.6615], ["O", "2i", 0.3188, 0.4331, 0.2076], ["O", "2i", 0.385, 0.8276, 0.4295], ["O", "2i", 0.5071, 0.2289, 0.8902]], "relaxed_in": "r²SCAN+U (U = 2.5 eV on Fe)", "starting_structure": "a guess, made by putting other elements into another crystal's structure, and relaxing or resizing it with learned potentials"}, "values": {"mean_charges_e": {"Ca": 1.71, "Fe": 2.07, "P": 3.89, "O": -1.53}, "charges_of_unlike_sites_e": {"O1": -1.52, "O2": -1.53, "O3": -1.53, "O4": -1.61, "O5": -1.49, "O6": -1.49, "O7": -1.54}, "mean_basin_volumes_Å3": {"Ca": 13.3, "Fe": 7.5, "P": 2.8, "O": 15.2}}, "ground_state": {"method": "r²SCAN+U", "program": "our DFT code", "energy_above_hull_meV_per_atom": 0, "magnetic_order": "ferrimagnetic"}, "notes_on_the_results": {"notes": ["The remaining notes are on the crystal's structure and ground state.", "Its opposed Fe moments are equal, as in an antiferromagnet, and it counts as ferrimagnetic only because no symmetry relates their sites."]}, "run_times": {"this_property": ["Our DFT code, r²SCAN+U single point with Bader charges (21 atoms, 160 k-points, spin-polarised): 46 s on 16 vCPUs (AMD EPYC)."]}}